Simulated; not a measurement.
{"material": "amorphous Fe₇₀Hf₂₀W₁₀", "nominal_atomic_percent": {"Fe": 70.0, "Hf": 20.0, "W": 10.0}, "how_its_cells_were_made": "The learned potential PET-OMat-S 1.0 cooled 4 melts of about 100 atoms (starting temperature 1800 to 2300 K) at 14 to 18 K/ps, with its pressure corrected to DFT's, to 45% of their starting temperature, and then to 300 K in a few ps. VASP, in r²SCAN at one k-point, with collinear spin from a ferromagnetic start, then relaxed each glass's atoms and volume at 0 K. So fast a quench leaves more disorder than a real glass has, and the composition may really crystallise or unmix.", "cell": "Number 2 of 4. One cell's values scatter about the glass's.", "atoms_in_the_cell": {"Fe": 70, "Hf": 20, "W": 10}, "structure": {"method": "A learned potential's quench, relaxed in r²SCAN by VASP.", "cubic_cell_side_angstrom": 11.211, "positions_angstrom": {"Fe": [[0.02, 8.05, 2.75], [9.71, 10.31, 10.92], [9.58, 8.44, 4.47], [5.75, 7.37, 1.57], [6.72, 7.45, 8.0], [9.83, 1.46, 7.33], [0.35, 3.68, 3.48], [2.8, 6.84, 7.02], [8.8, 6.21, 7.78], [4.77, 2.88, 7.41], [0.47, 1.87, 5.4], [6.66, 3.38, 9.16], [2.75, 11.0, 1.07], [9.0, 3.61, 11.13], [7.5, 2.28, 7.08], [5.74, 5.05, 0.17], [3.52, 8.85, 5.73], [4.07, 7.18, 11.11], [3.17, 11.13, 9.35], [0.93, 0.54, 7.77], [10.43, 1.35, 3.33], [6.3, 7.51, 10.38], [3.7, 5.89, 1.94], [3.26, 4.88, 10.88], [6.88, 3.66, 2.26], [7.72, 8.84, 0.55], [8.5, 8.85, 7.04], [4.42, 3.04, 9.94], [9.16, 3.52, 2.7], [2.16, 1.91, 0.1], [0.13, 8.42, 9.88], [9.95, 7.86, 0.78], [7.26, 3.14, 4.67], [5.29, 8.14, 4.08], [2.38, 6.79, 9.34], [7.16, 9.72, 9.18], [10.66, 8.37, 7.28], [1.5, 6.07, 3.1], [5.15, 9.68, 10.98], [2.55, 4.5, 8.1], [9.94, 5.89, 10.4], [10.42, 5.89, 3.63], [1.86, 4.13, 1.57], [9.86, 6.52, 5.8], [4.76, 0.75, 2.23], [11.13, 2.74, 1.26], [4.05, 4.77, 6.1], [6.66, 2.41, 0.2], [0.25, 0.45, 1.18], [9.07, 1.39, 1.01], [10.08, 10.37, 8.54], [0.79, 10.34, 3.3], [10.69, 5.1, 1.43], [4.67, 0.87, 11.09], [6.22, 0.7, 5.65], [5.08, 6.96, 6.27], [0.67, 9.4, 0.96], [0.95, 10.83, 10.13], [2.59, 2.71, 6.14], [7.78, 7.87, 2.94], [3.04, 4.22, 3.75], [7.98, 11.1, 7.14], [3.33, 6.62, 4.55], [8.69, 1.2, 5.05], [2.56, 2.09, 8.77], [8.19, 5.41, 4.03], [4.48, 10.63, 4.27], [7.53, 5.57, 9.65], [7.12, 11.19, 0.4], [7.73, 10.1, 4.73]], "Hf": [[8.08, 5.92, 1.2], [4.83, 5.71, 8.78], [1.31, 4.98, 5.55], [10.56, 10.57, 5.76], [8.24, 1.13, 9.56], [3.04, 8.66, 2.53], [2.08, 1.58, 3.12], [1.33, 6.75, 0.55], [9.65, 3.76, 5.64], [5.65, 5.47, 3.75], [4.33, 3.17, 1.54], [0.75, 4.16, 10.3], [0.17, 6.12, 8.08], [9.31, 10.23, 2.4], [3.19, 0.19, 6.41], [6.12, 9.87, 2.38], [4.77, 2.43, 4.58], [1.07, 8.01, 5.14], [5.55, 0.57, 8.53], [6.88, 4.83, 6.73]], "W": [[8.86, 7.94, 9.6], [10.87, 1.66, 9.98], [2.64, 9.04, 10.6], [7.4, 7.4, 5.42], [5.88, 9.53, 6.5], [9.27, 3.83, 8.62], [1.68, 9.25, 7.92], [0.46, 3.11, 7.68], [7.21, 1.31, 2.88], [4.38, 8.76, 8.51]]}}, "density": {"method": "The volume that VASP's r²SCAN gave after the learned potential's quench.", "known_error": "Against 31 measured amorphous metals it was 3% high on average, and its root-mean-square error in a change was 9%.", "g_per_cm3": 11.0}}